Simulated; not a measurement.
{"formula": "BiSeCl", "space_group": "Pnma", "property": "electric field gradients and quadrupole couplings", "method": {"name": "r²SCAN+rVV10", "program": "dft", "known_error": "In our tests on 74 crystals, 83 quadrupole couplings of various elements lay typically 10% from the measured ones, and within 25% four times in five, though small ones can be far off."}, "notes": ["The gradients are for atoms at rest. Vzz is the tensor's principal value of largest size. A coupling is the size of eQVzz/h, for the isotope's tabulated quadrupole moment Q (Stone, IAEA, INDC(NDS)-0833, 2021, and for Bi arXiv:2503.19488). The gradients are calculated with harder PAW data than usual, which can change the gradients at elements other than Bi by about a tenth.", "Spin–orbit coupling is left out, which can move the gradients at and beside Bi. In our tests it moved some heavy elements' by next to nothing, and Bi's in Bi₂Se₃ by over half.", "The remaining notes are on the crystal's structure and ground state.", "Without spin–orbit coupling, the gap in r²SCAN+rVV10 of a compound of Pb, Bi or Po can be far wider than the real one, as it is in PbTe and Bi₂Te₃.", "With spin–orbit coupling a gap in r²SCAN+rVV10 is usually too narrow, so it needn't be nearer the real one than the gap without."], "caution": "Some of these results are doubtful; see the notes after them.", "values": {"sites": {"Bi": {"Vzz_1e21_V_per_m2": -36.8, "asymmetry": 0.35, "Vzz_axis": "at 22° to its shortest bond (to Se)", "isotope": "209Bi", "quadrupole_coupling_size_MHz": 375, "highest_NQR_line_MHz": 61.9}, "Se": {"Vzz_1e21_V_per_m2": -7.25, "asymmetry": 0.83}, "Cl": {"Vzz_1e21_V_per_m2": -7.07, "asymmetry": 0.26, "isotope": "35Cl", "quadrupole_coupling_size_MHz": 14.0, "highest_NQR_line_MHz": 7.06}}}, "structure": {"cell": {"a": 8.21, "b": 4.203, "c": 9.238}, "sites": [["Bi", "4c", 0.1891, 0.25, 0.0913], ["Se", "4c", 0.0291, 0.25, 0.83], ["Cl", "4c", 0.148, 0.25, 0.4324]], "relaxed_in": "r²SCAN+rVV10", "starting_structure": "a calculated one from the Materials Project"}, "ground_state": {"method": "r²SCAN+rVV10", "program": "dft", "energy_above_hull_meV_per_atom": 0, "magnetic_order": "none"}, "notes_on_the_results": {"notes": ["By Löwdin's projections, Bi's p orbital along the axis of Vzz holds 0.80 electrons, and the two across it 0.68 each on average. These counts move charge from anions to cations, so they compare only between sites with like neighbours, and to about 0.03 electron. In our tests an imbalance of under 0.2 electron followed the gradient poorly.", "Where the asymmetry is near 1, Vzz's sign and axis say little."]}, "run_times": {"this_property": ["r²SCAN+rVV10 single point with electric field gradients (12 atoms, 126 k-points, 800 eV cutoff): 81 s on 4 vCPUs (AMD EPYC).", "r²SCAN+rVV10 single point (12 atoms, 126 k-points): 42 s on 4 vCPUs (AMD EPYC).", "Together these used 8.2 vCPU-minutes."]}}